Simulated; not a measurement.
{"formula": "ZrSb", "space_group": "P6_3/mmc", "property": "electric field gradients and quadrupole couplings", "method": {"name": "r²SCAN+rVV10", "program": "dft", "known_error": "In our tests on 74 crystals, 83 quadrupole couplings of various elements lay typically 10% from the measured ones, and within 25% four times in five, though small ones can be far off."}, "notes": ["The gradients are for atoms at rest. Vzz is the tensor's principal value of largest size. A coupling is the size of eQVzz/h, for the isotope's tabulated quadrupole moment Q (Stone, IAEA, INDC(NDS)-0833, 2021). A site's number counts its element's sites in the structure's order.", "Spin–orbit coupling is left out, which can move the gradients at and beside Sb. In our tests it moved some heavy elements' by next to nothing, and Bi's in Bi₂Se₃ by over half."], "caution": "Some of these results are doubtful; see the notes after them.", "values": {"sites": {"Zr": {"Vzz_1e21_V_per_m2": -3.46, "asymmetry": 0.0, "isotope": "91Zr", "quadrupole_coupling_size_MHz": 14.7, "highest_NQR_line_MHz": 4.41}, "Sb1": {"Vzz_1e21_V_per_m2": 4.08, "asymmetry": 0.0, "Vzz_axis": "along c", "isotope": "121Sb", "quadrupole_coupling_size_MHz": 53.6, "highest_NQR_line_MHz": 16.1}, "Sb2": {"Vzz_1e21_V_per_m2": -2.23, "asymmetry": 0.0, "Vzz_axis": "along c", "isotope": "121Sb", "quadrupole_coupling_size_MHz": 29.2, "highest_NQR_line_MHz": 8.77}}}, "structure": {"cell": {"a": 4.106, "c": 13.561}, "sites": [["Zr", "4f", "1/3", "2/3", 0.6179], ["Sb", "2a", 0, 0, 0], ["Sb", "2c", "1/3", "2/3", 0.25]], "relaxed_in": "r²SCAN+rVV10", "starting_structure": "a calculated one from the Open Quantum Materials Database"}, "ground_state": {"method": "r²SCAN+rVV10", "program": "dft", "energy_above_hull_meV_per_atom": 32, "magnetic_order": "none"}, "notes_on_the_results": {"notes": ["By Löwdin's projections, Sb1's p orbital along the axis of Vzz holds 1.25 electrons, and the two across it 1.27 each on average; Sb2's p orbital along the axis of Vzz holds 1.28 electrons, and the two across it 1.24 each on average. These counts move charge from anions to cations, so they compare only between sites with like neighbours, and to about 0.03 electron. In our tests an imbalance of under 0.2 electron followed the gradient poorly.", "At Zr, a coarser mesh of k-points may change the gradient by up to a quarter, or by 0.04 × 10²¹ V/m² where it is small.", "The remaining notes are on the crystal's structure and ground state.", "The crystal lies 32 meV per atom above another structure of this formula, one from the Materials Project in space group Cmcm."]}, "run_times": {"this_property": ["r²SCAN+rVV10 single point with electric field gradients, 2 runs (8 atoms): 9 s (1,280 k-points) and 20 s (2,400 k-points) on 16 vCPUs (Intel Xeon).", "r²SCAN+rVV10 single point (8 atoms, 576 k-points): 34 s on 4 vCPUs (Intel Xeon).", "Together these used 10 vCPU-minutes."]}}